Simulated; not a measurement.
{"formula": "CaAgW2O8", "space_group": "P-1", "property": "band gap", "method": {"name": "HSE06, without phonons or spin–orbit coupling, but for the values that name the coupling", "program": "dft", "known_error": "We have no test on such magnets, and in our tests on 44 magnetic insulators of 3d metals HSE06 missed the measured gap by 0.7 eV on average."}, "notes": ["Whether the gap is direct is judged in the zone of the magnetic cell, which is twice as large as the crystal's primitive cell and folds its bands.", "That is with the moments along c, and is only an estimate, since a magnet's band edges may be other states in the two methods.", "The remaining notes are on the crystal's structure and ground state.", "r²SCAN can choose the wrong magnetic order, or give one to a crystal that really has none."], "structure": {"cell": {"a": 4.986, "b": 5.954, "c": 6.209, "alpha": 66.36, "beta": 69.02, "gamma": 88.78}, "sites": [["Ag", "1a", 0, 0, 0], ["Ca", "1e", 0.5, 0.5, 0], ["W", "2i", 0.2513, 0.8191, 0.4911], ["O", "2i", 0.1355, 0.1863, 0.3121], ["O", "2i", 0.235, 0.7578, 0.234], ["O", "2i", 0.2951, 0.536, 0.7071], ["O", "2i", 0.356, -0.0016, 0.6944]], "relaxed_in": "r²SCAN", "starting_structure": "a calculated one from the Alexandria database"}, "values": {"band_gap_eV": 1.64, "gap_type": "indirect", "least_direct_gap_eV": 1.9, "band_gap_with_spin_orbit_eV": 1.64, "sizes_of_the_largest_moments_within_atomic_spheres_μB": {"Ag": 0.49}}, "ground_state": {"method": "r²SCAN", "program": "dft", "energy_above_hull_meV_per_atom": 32, "band_gap_eV": 0.41, "band_gap_with_spin_orbit_eV": 0.41, "magnetic_order": "antiferromagnetic"}, "notes_on_the_results": {"notes": ["Spin–orbit coupling doesn't change the gap in r²SCAN on this structure, and so is taken not to change HSE06's."]}, "run_times": {"this_property": ["HSE06 single point with band energies (24 atoms, 24 k-points, bands at 7 k-points, spin-polarised): 66 s on 16 vCPUs (AMD EPYC)."]}}